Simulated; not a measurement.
{"formula": "Ag2PO3F", "space_group": "C2/c", "property": "point defect", "of": {"defect": "Cl on O's site", "site": ["O", "8f", 0.1539, 0.1491, 0.1146]}, "method": {"name": "HSE06 supercell at one k-point, with the atoms held where r²SCAN left them after a search in PBEsol, and corrected for its size", "program": "VASP 6.6.1, with our DFT code for the band gap and the permittivities, and pydefect 0.10.1 for the correction"}, "notes": ["Only the nearest neighbours are listed, so longer bonds may be left out.", "The remaining notes are on the crystal's structure and ground state.", "r²SCAN puts Cu's and Ag's filled d levels too high, so such a compound's gap is typically 0.8 to 1.5 eV too narrow, and can close."], "caution": "Some of these results are doubtful; see the notes after them.", "structure": {"cell": {"a": 9.35, "b": 5.446, "c": 14.825, "beta": 84.83}, "sites": [["Ag", "4a", 0, 0, 0], ["Ag", "4e", 0, 0.0336, 0.25], ["Ag", "8f", 0.1255, 0.4466, 0.6768], ["P", "8f", 0.1947, 0.4506, 0.883], ["O", "8f", 0.0802, 0.2547, 0.8751], ["O", "8f", 0.1539, 0.1491, 0.1146], ["O", "8f", 0.1839, 0.3364, 0.3176], ["F", "8f", 0.1571, 0.4339, 0.4805]], "relaxed_in": "r²SCAN", "starting_structure": "a measured one from the Crystallography Open Database"}, "values": {"host_band_gap_eV": 2.67, "stable_charges": [1, -1], "transition_levels": [{"charges": "+1/-1", "above_valence_band_eV": 2.18, "below_conduction_band_eV": 0.49}]}, "ground_state": {"method": "r²SCAN", "program": "our DFT code", "energy_above_hull_meV_per_atom": 4, "magnetic_order": "none"}, "notes_on_the_results": {"notes": ["Charges from +1 to −1 were calculated, in a supercell of 112 atoms whose images lie 10.8 Å apart. There, at one mean-value k-point, away from Γ, VASP relaxed 13 defect structures with PBEsol, and then, with r²SCAN, the best at each charge that the defect held. A relaxation stops, often at its first step in the second functional, once it is predicted to gain under 4 meV more in the first or 8 meV in the second, and that gain is counted. One that runs out of steps may have up to 50 meV left. The size correction (after Kumagai and Oba) uses a static permittivity of 7.5 to 9.1 by axis. Of three sites it is on the one that is lowest at a charge of +1, by 0.01 and 0.07 eV in PBEsol. Its other charges were started only there, and on another site its levels may differ.", "VASP then ran HSE06 on three of the defect's structures and on the perfect cell, with the atoms held. Those are the states that were stable in r²SCAN or might become so, and the hybrid hasn't tested any other charge. The valence-band top is the perfect cell's highest level, moved by r²SCAN's step from its k-point to the true top, and the gap of 2.7 eV is HSE06's by our DFT code.", "As the Fermi level rises through the gap, the defect's charge goes from +1 to −1. (+1/−1) lies 2.18 eV above the valence-band top and 0.49 eV below the conduction-band bottom. It takes more than one electron at once (negative U), and there the charge 0 lies 0.40 eV higher by a hydrogen-like estimate.", "Counting from the valence-band top, the study from r²SCAN's energies, in the same gap, has (+1/−1) at 2.02 eV.", "At a charge of +1, it has 1 P at 2.05 Å and 3 Ag at 2.64 to 2.73 Å, where O had 1 P at 1.52 Å and 3 Ag at 2.39 to 2.46 Å, and lies 0.3 Å off the site. At a charge of −1, it has 3 Ag at 2.35 to 2.49 Å, where O had 1 P at 1.52 Å and 3 Ag at 2.39 to 2.46 Å (of which 1 P is now 3.23 Å away), and lies 0.8 Å off the site, and one P atom has moved 1.0 Å away from the defect's site.", "HSE06 often makes so wide a gap too narrow, by a few tenths of an eV or, in the widest, by over 2 eV, so levels may lie further from one edge or both than is given, and one just inside the true gap may be missed."], "on_the_method": {"known_error": "Twenty donors' levels were 0.13 eV from measured ones on average, but the eight deeper than 0.1 eV were 0.3 off and the worst 1.2."}}, "run_times": {"this_property": ["Our DFT code, r²SCAN single point (28 atoms, 24 k-points): 15 s on 4 vCPUs (AMD EPYC).", "Our DFT code, HSE06 single point with band energies (28 atoms, 42 k-points, bands at 2 k-points): 7.6 min on 16 vCPUs (AMD EPYC).", "Our DFT code, r²SCAN single point with band energies (28 atoms, 54 k-points, bands at 4 k-points): 11 s on 16 vCPUs (AMD EPYC).", "Our DFT code, r²SCAN DFPT Γ-point phonons, permittivity and Born charges with their ground state (28 atoms, 72 k-points, further k-points of its own for the field's response): 6.0 min on 16 vCPUs (AMD EPYC).", "pydefect, finite-size charge corrections, 14 runs: 2 to 4 s each on 4 vCPUs (AMD EPYC), summing to 35 s.", "Its runs, timed or not, include those on the perfect crystal, and the semilocal search for the defect's structures."]}}